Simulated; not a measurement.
{"molecule": "Mo(CO)2(NH3)", "what": "The cross section and rate for the ionisation of amminedicarbonylmolybdenum by electrons, with its polarisability, in the gas", "formula": "C2H3MoNO2", "ligands": {"CO": "carbonyl", "NH3": "ammine"}, "about": "Each species is calculated as one molecule in vacuum, in its lowest form found. Molecules are chosen to fill series, and some have never been made.", "series": ["The ions of M(CO)2(NH3), in the gas", "The ions of Mo(CO)2L (L neutral), in the gas", "The ions of Mo(CO)ₙ(NH3), in the gas"], "method": {"structure": "The lowest form found of the neutral, a singlet, from starts that the learned potential OrbMol-v2 proposed. It was relaxed in ωB97X-D3(BJ), in PySCF.", "cross_section": "The binary-encounter-Bethe (BEB) model of Kim and Rudd (Phys. Rev. A 50, 3954), a formula with no fitted constant, on the binding and kinetic energies of Hartree–Fock orbitals from PySCF 2.15.1. Those are in def2-TZVP. The level with the largest share (100%) of the orbital that ωB97X-D3(BJ)'s ion lacks is moved to ωB97M-V's vertical ionisation energy, as is any that lies above that, and the others keep Hartree–Fock's energies, which are often too deep. The rates depend strongly on those levels, so they're rougher than the peak. It's the total over all the ions that a collision gives, but leaves out excitation followed by autoionisation. Orbitals of like energies are listed together. Atoms beyond Ne have that basis uncontracted, and SBKJC core potentials, after Huo and Kim (Chem. Phys. Lett. 319, 576). Ionisation from those cores is left out.", "on_G₀W₀'s_levels": "The same sum, on ωB97X-D3(BJ)'s orbitals in that basis, with their binding energies from PySCF's G₀W₀ (density-fitted, by analytic continuation), and with no level moved. Each estimates a band of the photoelectron spectrum, without spin–orbit coupling, though beyond about 20 eV a real band often breaks up into satellites. Levels that DFT puts deeper than 40 eV only keep DFT's energies, and are marked so. A level's make-up is Löwdin's, in the free atoms' orbitals.", "dipole_and_polarisability": "ωB97M-V without its VV10 term, in PySCF, with all electrons in x2c-TZVPPall and diffuse functions. The polarisability is the electronic part alone, from the dipole in small static fields."}, "checks_against_measurements": ["On 1 measured peak cross section of a transition metal's compound, BEB on Hartree–Fock's levels is off by 0.30 Å² (2.0%), but that is too few to judge. BEB on G₀W₀'s levels is off by 9.7%.", "The rates, and the cross sections away from the peak, aren't checked.", "On 23 measured first photoelectron bands of transition metals' compounds (mostly closed shells), G₀W₀ is off by a mean of 0.25 eV (2.6%) and at most 0.7 eV, which passes the limit of 5% that was set beforehand. Their deeper levels aren't checked.", "On 16 measured polarisabilities (of hydrides, halides, three metallocenes and OsO4), ωB97M-V is off by a mean of 0.31 Å³ (3.6%), which passes the limit of 6% that was set beforehand, as do its trends. It had no case like this one, so this counts as unchecked."], "doubts": ["Some of these results are doubtful; see the notes after them."], "vertical_ionisation_energy_eV": {"ωB97M-V": 6.51, "PBE0-D3(BJ)": 6.63, "r²SCAN-D4": 6.62, "B2GP-PLYP-D3(BJ)": 6.86, "CCSD(T)": 6.78}, "Hartree–Fock_orbitals_[binding_eV,kinetic_eV,electrons]": [[7.2, 47.0, 4, "moved to the ionisation energy"], [7.5, 46.1, 2], [14.4, 54.8, 2], [14.7, 44.9, 2], [15.1, 50.4, 8], [15.7, 48.9, 2], [19.1, 37.4, 4], [19.7, 65.0, 4], [33.1, 49.5, 2], [38.1, 75.9, 4], [48.4, 49.0, 6], [79.4, 32.4, 2], [307.3, 436.2, 4], [425.0, 601.9, 2], [559.3, 794.4, 4]], "BEB_cross_section_Å²": {"8 eV": 0.942, "10 eV": 2.44, "12 eV": 3.7, "15 eV": 5.2, "20 eV": 8.15, "30 eV": 12.5, "50 eV": 15.9, "70 eV": 16.7, "100 eV": 16.3, "200 eV": 13.1, "500 eV": 7.82, "1000 eV": 4.78}, "its_peak": {"eV": 74, "Å²": 16.7}, "BEB_rate_coefficient_for_Maxwellian_electrons_m³_per_s": {"kT = 2 eV": {"value": 2.5e-15, "with_the_methods'_highest_and_lowest_ionisation_energies": [2.1e-15, 2.5e-15]}, "kT = 3 eV": {"value": 1.1e-14, "with_the_methods'_highest_and_lowest_ionisation_energies": [9.2e-15, 1.1e-14]}, "kT = 5 eV": {"value": 4.1e-14, "with_the_methods'_highest_and_lowest_ionisation_energies": [3.7e-14, 4.1e-14]}, "kT = 10 eV": {"value": 1.5e-13, "with_the_methods'_highest_and_lowest_ionisation_energies": [1.4e-13, 1.5e-13]}}, "on_G₀W₀'s_levels": {"G₀W₀_levels_[binding_eV,kinetic_eV,electrons,make-up]": [[6.4, 48.5, 2, "78% Mo 4d"], [6.6, 49.1, 2, "70% Mo 4d"], [7.1, 49.2, 2, "65% Mo 4d, 25% O 2p"], [12.7, 56.1, 2, "53% O 2p, 20% C 2p"], [13.2, 52.3, 6, "46% O 2p, 26% C 2p"], [13.4, 46.4, 2, "42% N 2p, 28% O 2p"], [13.6, 48.0, 4, "48% O 2p, 30% C 2p"], [16.6, 65.6, 4, "44% O 2p, 24% C 2s"], [18.2, 37.1, 4, "64% N 2p, 30% H 1s"], [29.3, 50.4, 2, "60% N 2s, 35% H 1s"], [31.8, 77.0, 4, "58% O 2s"], [43.2, 49.3, 6, "97% Mo 4p", "DFT's"], [70.1, 32.8, 2, "95% Mo 4s", "DFT's"], [280.7, 435.4, 4, "99% C 1s", "DFT's"], [393.8, 601.4, 2, "100% N 1s", "DFT's"], [522.6, 793.7, 4, "100% O 1s", "DFT's"]], "BEB_cross_section_Å²": {"8 eV": 0.995, "10 eV": 2.48, "12 eV": 3.73, "15 eV": 5.8, "20 eV": 9.39, "30 eV": 14.2, "50 eV": 17.9, "70 eV": 18.7, "100 eV": 18.2, "200 eV": 14.6, "500 eV": 8.66, "1000 eV": 5.28}, "its_peak": {"eV": 72, "Å²": 18.7}, "BEB_rate_coefficient_for_Maxwellian_electrons_m³_per_s": {"kT = 2 eV": 2.6e-15, "kT = 3 eV": 1.1e-14, "kT = 5 eV": 4.5e-14, "kT = 10 eV": 1.6e-13}, "agreement": "Its first level, at 6.43 eV, is 1% below ωB97M-V's vertical ionisation energy. Its peak is 12% above that on Hartree–Fock's levels, and its rate at kT = 3 eV is 6% above theirs."}, "in_ωB97M-V": {"dipole_moment_D": 8.35, "mean_polarisability_Å³": 12.9}, "atoms_in_ωB97X-D3(BJ)_Å": "Mo 0.000 0.000 0.000; C -0.531 1.663 -0.676; O -0.861 2.723 -1.043; C 1.407 0.944 0.796; O 2.247 1.570 1.315; N -1.344 0.052 1.797; H -2.338 -0.077 1.632; H -1.082 -0.534 2.584; H -1.212 1.015 2.085", "notes_on_the_results": {"doubts": ["The triplet of Mo(CO)2(NH3) lies too close to its singlet to be sure of its spin."]}, "run_times": ["ωB97X-D3(BJ) relaxations of a neutral species, with its vibrations, and its single points in four functionals and with spin–orbit coupling, and its ions at that structure, its Hartree–Fock orbitals and its dipole in small fields, in PySCF (9 atoms): 899 s on 8 vCPUs (AMD EPYC).", "ωB97X-D3(BJ) single points of a neutral and its cation, with the neutral's Hartree–Fock orbitals and G0W0 levels, in PySCF (9 atoms): 79 s on 4 vCPUs (Intel Xeon)."]}